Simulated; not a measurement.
{"formula": "FeCr3(PO4)6", "space_group": "P1", "property": "Bader charges", "method": {"name": "r²SCAN+U (U = 2.5 eV on Fe and 1 eV on Cr), with Bader's analysis of the density", "program": "our DFT code", "known_error": "In our tests on over 100 crystals, our DFT code's and VASP's mean charges of an element differed by 0.01 e in the median, and by about 0.3 e at most, in perchlorates, where our DFT code's match a calculation with all the electrons."}, "notes": ["Sites are numbered by element in the order of the structure's list, and are given only where an element's atoms differ by 0.05 e or more.", "A Bader charge is not an oxidation state: in a salt it's usually smaller, and in an alloy it also counts how the atoms share the space.", "Our own script averages the atoms' charges, and gives any maximum of the density on a bond between two like atoms of a non-metal or metalloid to those atoms.", "Electrons between the atoms, as in an electride, count as an atom's unless the density has a maximum there.", "The remaining notes are on the crystal's structure and ground state.", "r²SCAN+U can choose the wrong magnetic order, or give one to a crystal that really has none.", "With a U, an order of the d orbitals can distort a crystal far more than it really does."], "caution": "The crystal's structure or ground state is in some doubt; see the notes after the results.", "structure": {"cell": {"a": 8.216, "b": 8.237, "c": 8.579, "alpha": 61.45, "beta": 61.65, "gamma": 60.1}, "sites": [["Fe", "1a", 0, 0, 0], ["Cr", "1a", 0.2842, 0.2867, 0.1416], ["Cr", "1a", 0.5063, 0.5013, 0.4925], ["Cr", "1a", 0.7776, 0.7836, 0.6574], ["P", "1a", 0.1123, 0.6648, 0.8248], ["P", "1a", 0.1742, 0.6121, 0.3243], ["P", "1a", 0.3978, 0.1098, 0.8247], ["P", "1a", 0.6116, 0.8908, 0.3224], ["P", "1a", 0.667, 0.398, 0.8265], ["P", "1a", 0.8909, 0.1767, 0.3216], ["O", "1a", 0.0139, 0.6375, 0.5069], ["O", "1a", 0.0981, 0.16, 0.2911], ["O", "1a", 0.1172, 0.4736, 0.9871], ["O", "1a", 0.1315, 0.8225, 0.8502], ["O", "1a", 0.164, 0.456, 0.2831], ["O", "1a", 0.1701, 0.8031, 0.1629], ["O", "1a", 0.1952, 0.1333, 0.8456], ["O", "1a", 0.2662, 0.6273, 0.642], ["O", "1a", 0.38, 0.5314, 0.3463], ["O", "1a", 0.4107, 0.1269, 0.989], ["O", "1a", 0.4596, 0.0983, 0.2891], ["O", "1a", 0.4665, 0.4177, 0.9806], ["O", "1a", 0.4701, 0.2608, 0.6415], ["O", "1a", 0.53, 0.7454, 0.3455], ["O", "1a", 0.5456, 0.9027, 0.813], ["O", "1a", 0.6343, 0.4669, 0.6386], ["O", "1a", 0.6434, 0.8355, 0.5089], ["O", "1a", 0.7385, 0.5456, 0.8112], ["O", "1a", 0.7443, 0.3818, 0.3438], ["O", "1a", 0.8083, 0.8611, 0.1696], ["O", "1a", 0.8171, 0.1912, 0.8548], ["O", "1a", 0.8344, 0.0187, 0.5038], ["O", "1a", 0.8707, 0.1695, 0.1591], ["O", "1a", 0.9089, 0.7426, 0.7975]], "relaxed_in": "r²SCAN+U (U = 2.5 eV on Fe and 1 eV on Cr)", "starting_structure": "a calculated one from the Alexandria database"}, "values": {"mean_charges_e": {"Fe": 2.11, "Cr": 2.27, "P": 3.9, "O": -1.35}, "charges_of_unlike_sites_e": {"Cr1": 2.24, "Cr2": 2.29, "Cr3": 2.3, "O1": -1.39, "O2": -1.34, "O3": -1.39, "O4": -1.43, "O5": -1.33, "O6": -1.38, "O7": -1.42, "O8": -1.34, "O9": -1.24, "O10": -1.36, "O11": -1.39, "O12": -1.37, "O13": -1.34, "O14": -1.29, "O15": -1.29, "O16": -1.31, "O17": -1.29, "O18": -1.33, "O19": -1.26, "O20": -1.41, "O21": -1.43, "O22": -1.37, "O23": -1.41, "O24": -1.23}, "mean_basin_volumes_Å3": {"Fe": 7.2, "Cr": 6.4, "P": 2.8, "O": 15.2}}, "ground_state": {"method": "r²SCAN+U", "program": "our DFT code", "energy_above_hull_meV_per_atom": 94, "magnetic_order": "ferromagnetic"}, "notes_on_the_results": {"notes": ["The basins leave out 3% of the cell, where the density is under 0.001 electrons per bohr³.", "The remaining notes are on the crystal's structure and ground state.", "The crystal's relaxation began in space group R3 with 34 atoms in the primitive cell, and didn't keep that symmetry.", "The crystal comes out as a metal with its U, which suits insulators: a U favours moments, and an order of charges or orbitals that would open a gap can be missed."]}, "run_times": {"this_property": ["Our DFT code, r²SCAN+U single point with Bader charges (34 atoms, 6×6×6 k-mesh, spin-polarised): 7.4 min on 16 vCPUs (AMD EPYC)."]}}